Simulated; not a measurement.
{"step": "cyclo[BBB]* → BBB*", "face": "Ru(0001)", "about": "Part of a survey of atoms and small clusters of C, B, Si and P, some with N or O, which a precursor or co-reactant might leave in the thermal atomic layer deposition of Ru on itself. The slab was cut from the crystal at rev-vdW-DF2's lattice (a = 2.711, c = 4.276 Å), and is 6.4 Å thick, with its lowest 50% of atoms held. In rev-vdW-DF2's tests of this slab with Cl, CO and an adatom, a finer k-mesh than the energies' moved an energy of adsorption by up to 0.01 eV (0.5%), a wider cell (where the site was the same) by 0.01 eV (0.6%), and more held layers by 0.07 eV (3.3%), where the percentages are of those energies' mean size.", "method": "Plane-wave PAW DFT in our DFT code. rev-vdW-DF2 made the structures and vibrations, from starts that learned potentials proposed, and r²SCAN+rVV10, optB88-vdW and RPBE are single points on those structures. optB88-vdW is close kin to rev-vdW-DF2, so their agreement shows little, and RPBE has no dispersion, so it binds large fragments too weakly. A star marks what is adsorbed. Each fragment is alone in its cell on a clean face, where a film that grows is crowded and rough. Energies are electronic, with no zero-point energy unless they say so. The slab is Ru64, with its lowest 32 atoms held, in a cell of 1.02 nm² by 20 Å, with a dipole correction. Its k-mesh is 2×2 shifted for structures and 3×3 shifted for energies, which are extrapolated from a Gaussian smearing of 0.2 eV. Each energy had a search for lower electronic states. rev-vdW-DF2's also tested for a magnet, and the other methods have spin only where it found one. Wavenumbers are with the slab held still, so by the reduced mass the stretch of a bond to one of its atoms is too low, by up to about half where that atom is much the lighter. Reactants and products are each at their lowest found, and apart, from runs that aren't among those timed here. Atoms count as bonded within 1.22 times the sum of their covalent radii plus 0.1 Å, and hollows of different stacking aren't told apart.", "search": "The learned potential PET-MAD began 18 scans and 40 guesses with the bonds half made, and refined the lowest, which it also tried at 24 other places. Another learned potential climbed from 32 copies of the lowest tops. DFT tried 1 of the lowest paths, and a lower one may exist. Moves between sites and conformers are taken to be faster than the step. One calculator jumped between all these structures, which is the likely cause of any warning on its trajectory's energy.", "known_errors": ["Against 15 barriers of small molecules on Ru, Rh, Ir and NiAl, derived from measurements (three are those of functionals that match molecular beams, one of them RPBE), the mean absolute error was 0.41 eV (46% of the mean size) in rev-vdW-DF2, 0.50 (55%) in r²SCAN+rVV10, 0.35 (39%) in optB88-vdW and 0.16 (18%) in RPBE. On average rev-vdW-DF2 put the 7 from the gas 0.56 eV (77%) too low, the 5 splittings on the surface 0.29 eV (31%) too low and the 3 recombinations 0.28 eV (22%) too high. In rev-vdW-DF2, 29 differences between them of over 0.2 eV (0.87 on average) were 58% off, and 86% had the right sign. So rev-vdW-DF2 missed our pass mark (0.2 eV and 25%, with differences under 50% off and 85% right in sign). RPBE met it. Trends between faces are barely tested. No measured case had a halogen, a precursor or a large ligand, or was on Mo or a silicide.", "No measured case had B, Si, P, a bare cluster or a C–C scission, and the error in an energy of formation grows with each atom.", "A random 162 steps were searched again on PET-MAD alone, about three times as hard and from another seed. In rev-vdW-DF2 its top was over 0.1 eV lower (about 14% of a typical barrier) in 24, and that much higher in 11. Only 10 of the lower ones were converged saddles that lead to the products, and those were at most 0.5 eV lower.", "As a test of the program alone, VASP made r²SCAN+rVV10 single points on the same structures for 1099 steps of smaller fragments without spin. Its barriers differed from our DFT code's by a mean 0.004 eV (0.6% of their mean size), and by at most 0.03."], "outcome": "The top is a saddle that was converged on DFT's forces, with a negative curvature along its mode. DFT relaxations from its two sides gave the structures before and after it. Those could stop at 0.05 eV/Å, so either may be a shelf and no true minimum.", "top_above_the_reactants_eV": {"rev-vdW-DF2": 0.11, "r²SCAN+rVV10": 0.14, "optB88-vdW": 0.1, "RPBE": 0.1, "range": "0.04 eV, 36% of their mean size (0.04 eV without RPBE)"}, "reaction_energy_eV": {"rev-vdW-DF2": -0.88, "r²SCAN+rVV10": -0.93, "optB88-vdW": -0.9, "RPBE": -0.86, "range": "0.07 eV, 8% of their mean size (0.05 eV without RPBE)", "signs": "agree"}, "rates": {"about": "By transition-state theory, at kT/h over the highest in free energy of the top and the two sides, with no tunnelling, diffusion or count of equivalent paths. Where two fragments meet, a constant is per site, and is to be multiplied by both coverages. The adsorbate's atoms vibrate harmonically on a rigid slab, with imaginary modes and those under 50 cm⁻¹ raised to that, which understates the entropy of what is loosely bound.", "°C": [200, 300, 400], "forward": {"rev-vdW-DF2_zero_point_change_to_the_top_eV": -0.02, "rev-vdW-DF2_prefactor_over_the_top_at_300_°C_per_s": "6.3e+12", "log10_rate_constant_per_s": {"rev-vdW-DF2": [11.8, 12.0, 12.2], "r²SCAN+rVV10": [11.6, 11.8, 12.0], "optB88-vdW": [12.0, 12.2, 12.3], "RPBE": [11.9, 12.1, 12.2], "range": [0.4, 0.4, 0.3], "range_without_RPBE": [0.4, 0.4, 0.3]}}, "backward": {"rev-vdW-DF2_zero_point_change_to_the_top_eV": -0.03, "rev-vdW-DF2_prefactor_over_the_top_at_300_°C_per_s": "8.5e+12", "log10_rate_constant_per_s": {"rev-vdW-DF2": [2.7, 4.5, 5.8], "r²SCAN+rVV10": [1.9, 3.9, 5.3], "optB88-vdW": [2.6, 4.5, 5.8], "RPBE": [3.0, 4.8, 6.0], "range": [1.1, 0.9, 0.7], "range_without_RPBE": [0.8, 0.6, 0.5]}}}, "in_rev-vdW-DF2": {"apart": {"cyclo[BBB]*": "B to 3 Ru (×3)", "BBB*": "B to 3 Ru (×3)"}, "along_the_path": {"before": {"eV_against_the_top_on_the_structures_mesh": -0.1, "parting_B2–B3_Å": 1.74, "bonded": "B to 3 Ru (×3)"}, "top": {"eV_against_the_top_on_the_structures_mesh": 0.0, "parting_B2–B3_Å": 2.13, "bonded": "B to 2 Ru; B to 3 Ru (×2)"}, "after": {"eV_against_the_top_on_the_structures_mesh": -0.63, "parting_B2–B3_Å": 3.0, "bonded": "B to 3 Ru (×3)"}}, "at_the_top": {"bonds_to_the_slab_Å": {"B1–Ru(s)": [2.07, 2.08], "B2–Ru(s)": [2.07, 2.13, 2.23], "B3–Ru(s)": [2.07, 2.13, 2.24]}, "own_bonds_Å": {"B1–B2": 1.69, "B1–B3": 1.69, "B2–B3": 2.13}, "bader_charge_e": -0.22, "bader_charges_e": {"B1": -0.16, "B2": -0.03, "B3": -0.03}, "work_function_eV": {"clean": 5.3, "with_it": 5.31}, "d_band_centre_of_the_bonded_atoms_when_clean_eV": -1.46, "largest_move_of_a_slab_atom_Å": 0.21, "wavenumbers_cm-1": "258i 298 370 416 491 509 549 793 808", "structure_Å": "B1 0.00 0.00 1.53; B2 -1.67 0.27 1.44; B3 -0.60 -1.58 1.44; Ru(s) 0.97 -1.12 0.08; Ru(s) -0.48 1.41 0.08; Ru(s) -2.06 -1.19 0.02; Ru(s) -3.18 1.23 0.11; Ru(s) -0.53 -3.38 0.11"}}, "run_times": ["a search for a fragment's poses with the learned potential PET-MAD (67 atoms): 725 s on 16 vCPUs (Intel Xeon).", "a search for a step's saddles with the learned potential PET-MAD (67 atoms): 554 s on 16 vCPUs (Intel Xeon).", "rev-vdW-DF2 search for a saddle and its ends in our DFT code, with the learned potential PET-MAD choosing the steps (67 atoms): 218 s on 16 vCPUs (AMD EPYC).", "rev-vdW-DF2 relaxation of a slab in our DFT code (64 atoms): 29 s on 16 vCPUs (AMD EPYC).", "rev-vdW-DF2 single point on a slab in our DFT code, with a search for lower electronic states, 3 runs (64 to 67 atoms): 18 to 251 s each on 16 vCPUs (AMD EPYC).", "r²SCAN+rVV10 single point on a slab in our DFT code, with a search for lower electronic states, 2 runs (64 to 67 atoms): 89 to 153 s each on 16 vCPUs (AMD EPYC, Intel Xeon).", "optB88-vdW single point on a slab in our DFT code, with a search for lower electronic states, 2 runs (64 to 67 atoms): 27 to 63 s each on 16 vCPUs (AMD EPYC, Intel Xeon).", "RPBE single point on a slab in our DFT code, with a search for lower electronic states, 2 runs (64 to 67 atoms): 27 to 77 s each on 16 vCPUs (AMD EPYC, Intel Xeon).", "searches for saddles and their ends with a learned potential, and not DFT (67 atoms): 16 s on one shared H100.", "rev-vdW-DF2 force constants of an adsorbate by finite differences in our DFT code (67 atoms): 400 s on 16 vCPUs (Intel Xeon)."]}